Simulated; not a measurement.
{"material": "amorphous Ge₂₆As₁₅Se₅₉", "nominal_atomic_percent": {"As": 15.0, "Ge": 26.0, "Se": 59.0}, "how_its_cells_were_made": "A learned potential (a NEP) cooled 6 melts of about 100 atoms (starting temperature 1200 K) at 0.7 K/ps, under 0.3 GPa, and another, PET-MAD, annealed them. VASP, in r²SCAN+rVV10 without spin, then relaxed each glass's atoms and volume at 0 K. The melts were cooled under a load, which was chosen to bring six trial glasses near their measured densities. So fast a quench leaves more disorder than a real glass has, and the composition may really crystallise or unmix.", "cell": "Number 3 of 6. One cell's values scatter about the glass's.", "atoms_in_the_cell": {"As": 14, "Ge": 25, "Se": 57}, "structure": {"method": "A learned potential's quench, last relaxed in r²SCAN+rVV10 by our DFT code.", "cubic_cell_side_angstrom": 14.266, "positions_angstrom": {"As": [[13.19, 13.07, 2.93], [12.48, 7.36, 1.7], [11.01, 9.28, 0.88], [12.65, 5.85, 5.37], [11.6, 6.06, 14.01], [7.39, 3.52, 3.17], [14.07, 11.94, 11.33], [10.57, 7.57, 7.61], [5.27, 11.91, 3.26], [4.7, 6.55, 12.69], [12.65, 9.93, 5.32], [14.23, 5.45, 3.43], [12.58, 13.41, 13.61], [2.85, 11.39, 6.35]], "Ge": [[8.51, 0.34, 11.42], [0.26, 3.3, 6.47], [6.81, 0.78, 8.48], [5.45, 8.69, 1.39], [3.92, 7.32, 8.74], [13.9, 3.44, 10.08], [2.21, 9.41, 10.24], [10.81, 4.21, 2.68], [1.67, 9.16, 6.46], [13.08, 9.79, 13.98], [1.2, 2.17, 12.38], [0.2, 11.71, 8.94], [1.69, 10.7, 12.4], [6.52, 2.32, 5.88], [7.42, 11.27, 2.31], [5.6, 5.41, 0.4], [7.35, 6.8, 10.15], [3.18, 14.17, 13.37], [14.17, 13.83, 6.04], [7.79, 10.57, 5.77], [10.47, 5.1, 9.62], [9.07, 13.31, 14.06], [8.56, 8.45, 8.75], [4.66, 2.52, 0.02], [8.76, 12.07, 8.9]], "Se": [[10.33, 7.94, 13.2], [3.66, 2.02, 12.06], [1.36, 12.45, 4.74], [4.87, 1.68, 7.45], [12.43, 0.33, 4.67], [4.72, 0.31, 0.85], [0.25, 9.33, 8.46], [6.12, 12.25, 5.45], [6.63, 6.73, 2.07], [7.27, 12.92, 12.54], [5.62, 5.64, 8.95], [0.32, 4.32, 12.23], [8.44, 9.63, 3.71], [4.31, 9.69, 3.23], [2.31, 7.04, 10.48], [8.77, 5.22, 11.26], [2.91, 7.1, 6.6], [2.39, 12.49, 8.42], [1.08, 0.75, 0.0], [8.69, 13.25, 2.12], [1.21, 1.24, 7.08], [9.46, 5.39, 7.49], [10.7, 11.86, 13.17], [12.82, 12.85, 7.74], [9.7, 1.22, 13.29], [3.64, 12.3, 12.12], [6.94, 10.19, 0.28], [4.29, 9.64, 9.0], [0.36, 1.17, 10.42], [11.55, 3.04, 10.04], [6.48, 12.72, 8.88], [3.67, 8.13, 14.16], [6.77, 4.58, 5.28], [13.07, 3.67, 2.24], [0.78, 4.65, 8.4], [1.56, 4.16, 4.69], [9.7, 11.56, 6.77], [6.81, 3.42, 14.01], [7.07, 1.96, 10.51], [11.87, 7.0, 9.58], [10.66, 6.16, 4.07], [6.42, 8.04, 11.95], [8.46, 1.37, 6.9], [12.24, 3.55, 6.04], [8.87, 10.2, 10.34], [0.16, 7.96, 0.35], [6.13, 1.52, 3.68], [11.96, 0.22, 1.43], [11.87, 10.97, 3.39], [10.06, 13.86, 9.76], [6.96, 8.71, 7.0], [3.58, 4.26, 1.15], [0.34, 8.71, 4.56], [14.17, 11.83, 0.38], [9.73, 4.82, 0.69], [12.91, 9.82, 11.57], [9.53, 2.42, 3.57]]}}, "density": {"method": "The volume that VASP's r²SCAN+rVV10 gave after the learned potential's quench.", "known_error": "It was about 4% under the measured density in 32 chalcogenide glasses and films.", "g_per_cm3": 4.21}, "thermal_conductivity": {"method": "Calculated by the harmonic theory of Allen and Feldman, in r²SCAN+rVV10 without spin, by our plane-wave PAW DFT code. That relaxed the cell's atoms again at its volume, to 0.003 eV/Å, and found its force constants by perturbation theory, at 300 eV and Γ. They were interpolated to 4×4×4 wavevectors. The long-ranged forces of the Born charges are left out in this cell, where the filled and empty levels at that k-point, which may be a defect's, lie within 0.5 eV, and the levels there are smeared by 0.05 eV. A mode's diffusivity sums its couplings to the others by the heat flux, and we gave that sum's delta function a Gaussian's standard deviation of 0.43 meV, which is four spacings of the lower half of the modes. The modes have Bose–Einstein statistics, and the structure is frozen at every temperature. Anharmonicity, the long free paths of sound waves, any electrons' heat and a film's interfaces are left out.", "known_error": "It usually reads low, and it failed its check on changes. For about 35 chalcogenide glasses and films at room temperature, it gave a median of about 0.75 of the measured value, and 0.6 to 1.15 for eight in ten. Most bulk selenides read about 0.7, as did Ge₂Sb₂Te₅, the best-measured film, while one laboratory's films and two Te-rich glasses mostly read high. It followed the changes among bulk Ge–Ga–Se glasses, but among like tellurides it did worse than assuming none. Other temperatures are unchecked, and many such glasses soften or crystallise below 600 K.", "at_300_k_w_per_m_k": 0.135, "along_x_y_and_z_at_300_k_w_per_m_k": [0.111, 0.144, 0.149], "by_temperature_w_per_m_k": {"100 K": 0.12, "150 K": 0.128, "200 K": 0.132, "250 K": 0.134, "300 K": 0.135, "400 K": 0.136, "500 K": 0.137, "600 K": 0.137}}, "run_times": ["r²SCAN+rVV10 relaxation, perturbation theory and Allen–Feldman sums in our DFT code (96 atoms): 944 s on 16 vCPUs (AMD EPYC)."]}